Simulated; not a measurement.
{"formula": "Hf2RuPdBi2", "space_group": "I-42d", "property": "refractive index and optical absorption", "method": {"name": "r²SCAN with spin–orbit coupling, by independent particles, with the shift that would give HSE06's gap without the coupling, and without excitons, local fields or phonons", "program": "dft", "known_error": "In our tests it missed 15 measured gaps of compounds of Tl, Pb or Bi by 0.4 eV on average, mostly too low, and eight refractive indices were 4% too high."}, "notes": ["Each transition is smeared by 0.1 eV, which limits how well an onset is placed.", "The onsets share the error of HSE06's gap. In our tests on 13 compounds of Ru, Rh or Os without moments, to which it gave under 2.3 eV, HSE06's gap was always wider than the measured one, by 0.35 eV on average.", "The remaining notes are on the crystal's structure and ground state.", "Without spin–orbit coupling, the gap in r²SCAN of a compound of Pb, Bi or Po can be far wider than the real one, as it is in PbTe and Bi₂Te₃."], "structure": {"cell": {"a": 6.424, "c": 12.797}, "sites": [["Hf", "8d", 0.2403, 0.25, 0.125], ["Ru", "4a", 0, 0, 0], ["Pd", "4b", 0, 0, 0.5], ["Bi", "8d", 0.7517, 0.25, 0.125]], "relaxed_in": "r²SCAN", "starting_structure": "a calculated one from the Open Quantum Materials Database"}, "values": {"refractive_index_at_long_wavelengths": 4.41, "electronic_permittivity": 19.4, "refractive_index_at_589_nm": 5.21, "refractive_index_at_589_nm_by_polarisation": {"across c": 5.19, "along c": 5.25}, "birefringence_at_long_wavelengths": 0.031, "birefringence_at_589_nm": 0.054, "abbe_number": null, "onset_of_direct_absorption_at_1_per_μm_eV": 0.68, "onset_above_band_gap_eV": 0.09, "onset_of_direct_absorption_at_10_per_μm_eV": 1.59, "direct_absorption_at_589_nm_per_μm": 32, "efficiency_of_an_ideal_solar_cell_0.5_μm_thick_by_direct_absorption_percent": 17.4}, "ground_state": {"method": "r²SCAN", "program": "dft", "energy_above_hull_meV_per_atom": 31, "magnetic_order": "none"}, "notes_on_the_results": {"notes": ["Every transition is moved up by 0.21 eV, which without the coupling would make the least direct gap 0.55 eV, as in HSE06. The coupling widens r²SCAN's least direct gap by 0.03 eV, to 0.38 eV, which the shift makes 0.58 eV. It widens r²SCAN's band gap by 0.03 eV, and the same change turns the 0.55 eV in HSE06 into 0.58 eV.", "The polarisations' onsets lie close together: their spread, from where one reaches 1 per μm to where all do, is 0.01 eV.", "Up to 8 eV, the mean ε₂, smoothed by 0.1 eV, has a peak of 22 at 2.7 eV.", "Light of 589 nm lies above the direct gap, so the index there is the real part of a complex one, which we haven't tested and which can change fast with the wavelength. The mean index doesn't rise from 656 nm to 486, where it is 5.17 and 4.85, so it has no Abbe number.", "Sunlight (AM1.5G) offers 63.1 mA/cm² above the band gap of 0.58 eV, of which a film 500 nm thick on a mirror, with no reflection at its front, absorbs 60.0. With only the radiative loss of a perfect absorber with that gap, a film's efficiency would be 17.4%.", "Without the coupling, by the same functional and shift, absorption would reach 1 per μm at 0.63 eV, which is 0.08 eV above its band gap of 0.55 eV; at 589 nm the absorption would be 24 per μm and the index 5.16; a film's efficiency would be 16.3%."]}, "run_times": {"this_property": ["r²SCAN single point (12 atoms, 32 k-points): 10 s on 4 vCPUs (AMD EPYC).", "HSE06 single point with band energies (12 atoms, 75 k-points, bands at 4 k-points): 92 s on 16 vCPUs (AMD EPYC).", "r²SCAN+SOC single point with band energies (12 atoms, 75 k-points, with a search for the band edges over many further k-points): 36 s on 16 vCPUs (AMD EPYC).", "r²SCAN+SOC ground state and band symmetries (12 atoms, 4×4×4 k-mesh): 98 s on 16 vCPUs (AMD EPYC).", "r²SCAN+SOC single point with independent-particle optics (12 atoms, 147 k-points, 3,969-point k-mesh for the optics, 412 bands): 20 min on 16 vCPUs (AMD EPYC).", "r²SCAN single point with independent-particle optics (12 atoms, 147 k-points, 3,969-point k-mesh for the optics, 206 bands): 2.7 min on 16 vCPUs (AMD EPYC).", "r²SCAN single point with independent-particle optics (12 atoms, 147 k-points, 206 bands, k·p interpolation between the k-points): 2.2 min on 4 vCPUs (AMD EPYC).", "Together these used 7.4 vCPU-hours."]}}